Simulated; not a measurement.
{"formula": "Sc2ZrAl3", "space_group": "Imma", "property": "orbital make-up of the electronic states", "method": {"name": "r²SCAN, with Löwdin's projections of the states", "program": "our DFT code", "known_error": "In our tests on 61 crystals, our DFT code and VASP agreed within 0.05 eV on a centre and 1 point on a share nine times in ten, but another choice of orbitals often changes a share by 10 to 60% of itself, and typically moves a centre by 0.1 eV, or by 0.3 for an early metal's d and 0.7 for a metal's p."}, "notes": ["Our DFT code projects the states on free atoms' orbitals, made orthogonal by Löwdin's method, and our own script averages over energy, so counts and shares are approximate.", "A shell's centre is the mean energy of the middle 80% of its filled states, over all its element's atoms, and its marks are the means around their 10% and 90% points. Its count includes its share of the bonds, so a formally empty shell has one too.", "Energies are from the Fermi level, and states are counted down to −17 eV. A shell may have gaps between its marks, so its centre is a mean and needn't be a level. Weight in a distant band can pull a mark far out, and the centre too.", "Densities of states are of both spins, and are converged to about 5%, except beside narrow peaks and in dips. Those at the Fermi level are averaged over about 0.1 eV, so beside a steep edge they take in its tail.", "The rest of the states lies in shells that aren't named, such as most elements' outer s, or in no orbital, as between the atoms. Most metals' empty p shells aren't projected on, so their neighbours' counts and shares take in part of that weight.", "The d shell of Sc is wide enough to take in part of the neighbours' states, so its weight in the filled states and at the Fermi level can be too high."], "caution": "The crystal's structure or ground state is in some doubt; see the notes after the results.", "structure": {"cell": {"a": 4.289, "b": 8.373, "c": 12.882}, "sites": [["Sc", "4e", 0, 0.25, 0.1662], ["Sc", "4e", 0, 0.25, 0.4991], ["Zr", "4e", 0, 0.25, 0.8348], ["Al", "4a", 0, 0, 0], ["Al", "8h", 0, 0.0023, 0.6676]], "relaxed_in": "r²SCAN", "starting_structure": "a calculated one from the Alexandria database"}, "values": {"filled_shells": {"Sc 3d": {"electrons_per_atom": 1.9, "centre_eV": -1.63, "lower_mark_eV": -4.5, "upper_mark_eV": -0.2}, "Zr 4d": {"electrons_per_atom": 3.2, "centre_eV": -1.78, "lower_mark_eV": -4.6, "upper_mark_eV": -0.3}, "Al 3p": {"electrons_per_atom": 2.4, "centre_eV": -2.59, "lower_mark_eV": -5.9, "upper_mark_eV": -0.8}}, "states_at_the_fermi_level_per_eV_per_atom": 0.63, "mean_states_per_eV_per_atom_in_ranges_from_the_fermi_level": {"−1.5 to 0 eV": 0.64, "−0.3 to 0 eV": 0.6, "0 to 0.3 eV": 0.71, "0 to 1.5 eV": 0.68}, "shares_at_the_fermi_level_percent": {"Sc 3d": 48, "Zr 4d": 25, "Al 3p": 20, "the rest": 7}, "states_at_the_fermi_level_per_eV_per_atom_of_its_element": {"Sc 3d": 0.9, "Zr 4d": 0.94, "Al 3p": 0.25}}, "ground_state": {"method": "r²SCAN", "program": "our DFT code", "energy_above_hull_meV_per_atom": 32, "magnetic_order": "ferromagnetic", "kind_of_order_is_decided_in_this_method": false}, "notes_on_the_results": {"notes": ["Within 1.5 eV of the Fermi level the density of states, per eV and atom and averaged over about 0.1 eV, is highest (0.89) at −1.40 eV. Within 1.5 eV of the Fermi level it is lowest (0.51) at −0.75 eV.", "The remaining notes are on the crystal's structure and ground state.", "The magnetic order is undecided, since the lowest states are too close to rank with confidence. DFT often gives a metal weak moments that the real one lacks, so this one's may not be real."]}, "run_times": {"this_property": ["Our DFT code, r²SCAN single point with density of states (12 atoms, 9×9×9 k-mesh, 17×17×17 k-mesh for the density of states, spin-polarised): 2.3 min on 16 vCPUs (AMD EPYC)."]}}